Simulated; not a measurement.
{"subject": "Diffusion of one Cu adatom on Ru(0001), with a full layer of H in fcc hollows", "series": ["Adatoms on Ru(0001), with a full layer of H in fcc hollows, in which the adatom changes"], "substrate": "The cell has Ru₆₄H₁₆ and one adatom, in 10.79 × 10.79 Å at 120°, and is 22.9 Å high. The slab was cut from the bulk crystal, with 4 atomic layers. The lowest 2 are held at the bulk's places. Its lattice constants are r²SCAN+rVV10's. The clean slab was relaxed in each semilocal method, also from one random shake, which found nothing lower by over 0.02 eV.", "method": {"r²SCAN+rVV10": "Plane-wave PAW in the DFT code, with a cutoff of 510 eV (the middle of a smooth one), 3 × 3 k-points centred on Γ, Gaussian smearing of 0.15 eV extrapolated to zero, and a dipole correction. Sites and saddles were run without spin, unless a test of each found a lower magnetic state. Each site and saddle is converged to 0.03 eV/Å on DFT's own forces, and each saddle's DFT curvature along its path is negative or nearly zero, unless a doubt says otherwise. Forces had an SCF tolerance of 1e-6 eV an atom, which is looser than the default. Each energy had the default, and the program's search for lower electronic states.", "rev-vdW-DF2": "Converged in the same way in the same cell, with a cutoff of 510 eV. Its points began at r²SCAN+rVV10's, and it had no search of its own for other sites or paths.", "RPBE": "Converged in the same way in the same cell, with a cutoff of 510 eV. Its points began at r²SCAN+rVV10's, and it had no search of its own for other sites or paths.", "search": "The learned potential PET-MAD-S v1.6.0, corrected to this case's 10 r²SCAN+rVV10 points, proposed the structures. From 6 unlike places it found 1 site and traced 1 path between sites. Exchange with the surface's atoms isn't covered. Every energy here is DFT's, but which sites a saddle joins, and the stability of each point in other directions, rest on that corrected potential.", "left_out": "The energies have no zero-point or thermal part, and no spin–orbit coupling. The cell is neutral, and the surface has no defects but those named."}, "known_errors": ["Against 87 measured barriers on flat faces, mostly of metals, r²SCAN+rVV10's median error is 26% (0.08 eV), more often too high than too low, which misses our mark of 20%. Between cases that share an adatom or a substrate and differ by over 0.1 eV, it has the right order in 169 of 186 pairs, with a mean error of 47% of the mean difference. The measurements have errors too, and those of different laboratories sometimes differ severalfold. Only 9 of them aren't on metals (Ge(001), Si(001), TiO2(110), graphene), and there the median error is 31% (0.09 eV), or 26% in PBEsol.", "Against 26 measured adsorption energies of metal atoms, nearly all on metals, r²SCAN+rVV10's median error is 26% (0.53 eV; always guessing the measured median gives 15%), and it binds too strongly in 21. That misses our mark of 10%.", "A harder search from other starts, begun on another potential, was made for 19 random cases of this sort (4 slower ones, on the less symmetric faces above all, had not ended, and may do worse). It changed 1 of 18 barriers by over 0.03 eV (+0.12 eV), and 3 more had a value in only one of the searches. Rearranged structures are only met by chance, and it met one over 0.1 eV below the usual search's lowest in 4 of those cases. In one its lowest site was 0.1 eV (3%) lower.", "Thicker or wider slabs of this sort weren't tried with an adatom."], "meanings": "An adsorption energy is from the clean slab and the free atom, and is negative where the atom binds. A barrier for hopping is the highest saddle on the lowest route that was found from the adatom's lowest site to a copy of it, less that site's energy. A structure counts as rearranged, and not as a site, if an atom of the slab has left its place, or if the adatom lies over 2 Å below where it would touch the slab from above (by covalent radii). Hydrogen isn't counted in that height, and at a site the hydrogens may have turned, and one may have left its atom, by up to 4.2 Å.", "energies_eV": {"barrier for hopping, in the easiest direction": {"r²SCAN+rVV10": 0.317, "rev-vdW-DF2": 0.255, "RPBE": 0.242}, "adsorption energy": {"r²SCAN+rVV10": -2.81, "rev-vdW-DF2": -2.422, "RPBE": -1.888}}, "agreement_between_methods": ["The barrier for hopping spans 0.075 eV among these 3 methods, or 28% of their mean size.", "The adsorption energy spans 0.922 eV among these 3 methods, or 39% of their mean size.", "They agree on the sign of each energy that more than one of them gives."], "rates_per_second": {"about": "At 25, 100, 250 and 400 °C, for crossing one copy of that saddle from the site that its barrier counts from, by transition-state theory with no tunnelling or recrossing. Every method takes r²SCAN+rVV10's prefactors, which treat the adatom alone, on a held slab, as a quantum harmonic oscillator. The prefactors haven't been checked against measurements, and an error of 0.1 eV in a barrier changes a rate 49-fold at 25 °C and 5.6-fold at 400 °C.", "hopping, in the easiest direction": {"prefactor": "2.5e12, 2.5e12, 2.5e12, 2.5e12 (from vibrations of 3.5, 3.5 and 5.8 THz at the site, and 4.8 and 5.9 THz across the saddle)", "r²SCAN+rVV10": "1.1e7, 1.3e8, 2.3e9, 1.1e10", "rev-vdW-DF2": "1.2e8, 9.2e8, 8.9e9, 3.1e10", "RPBE": "2.1e8, 1.4e9, 1.2e10, 3.9e10", "fastest_over_slowest": "19, 10, 5.3, 3.6"}}, "routes_in_r²SCAN+rVV10": {"barrier for hopping, in the easiest direction": "Routes of this height span the whole plane. On the corrected potential one of them has 1 move, of 2.7 Å, and advances by (-1.4, 2.3) Å."}, "sites_and_saddles_in_r²SCAN+rVV10": {"lowest site": {"nearest_neighbours_A": "3 H at 1.83, 3 Ru at 2.55", "height_over_the_clean_slab's_outermost_atom_A": 0.96, "most_displaced_atom_of_the_slab": "H, by 0.10 Å", "adatom's_Bader_charge_e": 0.36, "adatom's_Hirshfeld_moment_muB": 0.0, "change_in_the_work_function_eV": -0.56, "atoms_around_the_adatom_A": "Cu 0.00 0.00 0.00; H -1.40 0.80 -0.87; H 0.00 -1.61 -0.87; H 1.39 0.81 -0.88; Ru -1.37 -0.79 -1.99; Ru 0.00 1.58 -2.00; Ru 1.37 -0.79 -2.00; H 0.00 3.11 -0.95; H -2.69 -1.55 -0.95; H 2.69 -1.55 -0.95; Ru -2.71 1.56 -2.00; Ru 2.71 1.56 -2.00; Ru 0.00 -3.13 -2.00; Ru 0.00 0.00 -4.12"}, "saddle of the hop": {"energy_over_the_lowest_site_eV": 0.317, "nearest_neighbours_A": "1 H at 1.63, 1 Ru at 2.39, 1 H at 2.47, 1 H at 2.49, 1 Ru at 2.68, 1 Ru at 2.69", "height_over_the_clean_slab's_outermost_atom_A": 1.0, "most_displaced_atom_of_the_slab": "H, by 1.08 Å, with its neighbours 1 Cu at 1.63, 1 Ru at 1.87, 1 Ru at 1.88 Å", "adatom's_Bader_charge_e": 0.32, "adatom's_Hirshfeld_moment_muB": 0.0, "change_in_the_work_function_eV": -0.57, "adatom's_rough_share_of_the_motion_along_the_path": 0.95, "atoms_around_the_adatom_A": "Cu 0.00 0.00 0.00; H 0.01 1.48 -0.69; Ru 0.01 -1.15 -2.10; H -1.28 -1.87 -0.99; H 1.30 -1.87 -0.99; Ru -1.33 1.22 -1.98; Ru 1.35 1.22 -1.98; H -2.69 0.48 -0.97; H 2.71 0.48 -0.97; H -1.43 2.81 -1.01; H 1.45 2.81 -1.01; Ru -2.68 -1.10 -2.03; Ru 2.71 -1.10 -2.03; Ru 0.01 3.60 -2.04"}}, "clean_surface": {"work_function_eV": {"r²SCAN+rVV10": 5.06, "rev-vdW-DF2": 5.17, "RPBE": 4.83}, "top_layer's_d_band_centre_from_the_Fermi_level_eV": {"r²SCAN+rVV10": {"Ru": -1.83}}}, "free_atom": {"moment_muB": {"r²SCAN+rVV10": 1.0, "rev-vdW-DF2": 1.0, "RPBE": 1.0}}, "run_times": ["r²SCAN+rVV10 relaxation of a clean slab (80 atoms): 441 s on 16 vCPUs (AMD EPYC).", "search for sites and paths on the learned potential PET-MAD-S v1.6.0 (81 atoms): 308 s on 8 vCPUs (AMD EPYC).", "r²SCAN+rVV10 single points that steer the search in the DFT code, 3 runs (81 atoms): 55 to 427 s each on 16 vCPUs (Intel Xeon).", "search for sites and paths on the learned potential PET-MAD-S v1.6.0, corrected to the DFT points so far, 2 runs (81 atoms): 176 to 545 s each on 8 vCPUs (AMD EPYC, Intel Xeon).", "r²SCAN+rVV10 points that settle a minimum, and its search for lower states, in the DFT code (81 atoms): 756 s on 16 vCPUs (Intel Xeon).", "r²SCAN+rVV10 points that settle a saddle, and its search for lower states, in the DFT code (81 atoms): 911 s on 16 vCPUs (Intel Xeon).", "r²SCAN+rVV10 single point of a clean slab, with the search for lower states, in the DFT code (80 atoms): 426 s on 16 vCPUs (AMD EPYC).", "r²SCAN+rVV10 states of a free atom in the DFT code (1 atoms): 30 s on 8 vCPUs (AMD EPYC).", "r²SCAN+rVV10 single points for the adatom's vibrations in the DFT code, 2 runs (81 atoms): 197 to 313 s each on 16 vCPUs (AMD EPYC, Intel Xeon).", "rev-vdW-DF2 relaxation of a clean slab, 2 runs (80 atoms): 35 to 281 s each on 16 vCPUs (AMD EPYC).", "rev-vdW-DF2 single point of a clean slab, with the search for lower states, in the DFT code (80 atoms): 289 s on 16 vCPUs (AMD EPYC).", "rev-vdW-DF2 states of a free atom in the DFT code (1 atoms): 20 s on 8 vCPUs (AMD EPYC).", "rev-vdW-DF2 points that settle a minimum, and its search for lower states, in the DFT code (81 atoms): 365 s on 16 vCPUs (AMD EPYC).", "rev-vdW-DF2 points that settle a saddle, and its search for lower states, in the DFT code (81 atoms): 275 s on 16 vCPUs (AMD EPYC).", "RPBE relaxation of a clean slab, 2 runs (80 atoms): 30 to 266 s each on 16 vCPUs (AMD EPYC).", "RPBE single point of a clean slab, with the search for lower states, in the DFT code (80 atoms): 233 s on 16 vCPUs (AMD EPYC).", "RPBE states of a free atom in the DFT code (1 atoms): 12 s on 8 vCPUs (AMD EPYC).", "RPBE points that settle a minimum, and its search for lower states, in the DFT code (81 atoms): 406 s on 16 vCPUs (AMD EPYC).", "RPBE points that settle a saddle, and its search for lower states, in the DFT code (81 atoms): 398 s on 16 vCPUs (Intel Xeon)."]}